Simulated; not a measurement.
{"material": "A free film of monoclinic (P2₁/c) Hf0.5Zr0.5O2 with (010) faces, 3 layers of cations thick, at its crystal's own lattice, bare", "series": ["A free film of Hf0.5Zr0.5O2 with faces that come from the fluorite cube's {100}, 3 layers of cations thick, at its crystal's own lattice, bare. What changes is the phase and its face.", "A free film of monoclinic (P2₁/c) Hf0.5Zr0.5O2 with (010) faces, at its crystal's own lattice, bare. What changes is the thickness.", "A free film of a compound in the phase monoclinic (P2₁/c) with (010) faces, 3 layers of cations thick, at its crystal's own lattice, bare. What changes is the compound."], "method": "Plane-wave PAW DFT in VASP 6.6.1, with static nuclei and a 600 eV cutoff, on a neutral periodic film of Zr3Hf3O12 with 14 Å of vacuum and a dipole correction. It was cut from the crystal's r²SCAN+rVV10 structure (indexed on a cell of 5.107, 5.209 and 5.268 Å at 90.0°, 99.2° and 90.0°), with a face of 5.107 × 5.268 Å at 80.8°. Hf and Zr fill alternate planes, which cross the film. Energies are on a 2×2 k-mesh that is shifted off Γ. Levels are on a 2×2 one with Γ, which can miss a band's edge, and so are HSE06's energies, as differences from r²SCAN+rVV10's. One-shot HSE06 is HSE06's energy and levels on r²SCAN+rVV10's orbitals, without self-consistency. There is no vibrational energy, substrate or electrode. The learned potential PET-MAD, with an electrostatic term of ours, relaxed 446 arrangements of a face on 1 cut between the layers of cations, with the inside held, and then 43 whole films. It also relaxed 12 starts made from the forms that like films take at another thickness or strain, in a smaller cell or in a like compound, or from its own with Hf and Zr exchanged. With steps from PET-MAD, r²SCAN+rVV10 relaxed 6 structures, and this is the lowest that keeps the phase. The others ended +0.06, -1.20, -1.45, -1.45 and -1.45 eV from it. One that only DFT keeps may have little or no barrier against leaving its phase. No larger cell was searched, and no other phase unless this film or a like one fell into it. Every atom was free, with no symmetry. The other functionals' values are single points on that structure and on its crystal's. By our own marks, a film keeps its phase if at most a twentieth of its middle layers' bonds break, as few are new, and as vectors they lie within 0.42 Å of the crystal's on average. A bond that moves by over 1.2 Å counts as broken.", "known_errors": ["r²SCAN+rVV10's bare surface energies, as means over Wulff shapes, against 17 measured on oxides, nearly all by calorimetry on powders: 28% off on average (our mark is 25%), and 7 are too large in size; the changes between them are 79% off (mark 50%), and 37 of 49 go the right way. This missed our marks. The measurements disagree too: monoclinic ZrO2 has 3.45 J/m² by its heat of solution (Radha et al., 2009), and 1.93 by that of adsorbing water (Drazin and Castro, 2015).", "r²SCAN+rVV10's shifts of the outer atoms, against 18 from diffraction on TiO2, Al2O3, MgO and ZnO: 64% off on average (our mark is 40%), and 12 are too large in size; 16 of 18 have the right sign. This missed our marks.", "The crystals' ionisation energies in HSE06, one-shot or self-consistent, against 9 from photoemission on oxides and GaN: 7% off on average (our mark is 10%), and 3 are too large in size; the changes between them are 71% off (mark 50%), and 24 of 27 go the right way. This missed our marks.", "A search with twice the effort, from another seed, found a lower form, by over 0.02 J/m², in 0 of 40 bare films that keep their phase. The largest gain was 0.00 J/m², or 0% of their mean surface energy.", "The records give the forms so found, but a film with no such start may have missed as much.", "In PBEsol, Quantum ESPRESSO's energies for each area differ from VASP's by 1.1% on average, in 82 of our bare films.", "On average over the 306 of our bare Hf0.5Zr0.5O2 films that had both, one-shot HSE06 differs from self-consistent HSE06 by 0.2% in the energy for each area, +0.05 eV (+0.6%) in the ionisation energy and +0.13 eV (+2.4%) in the gap."], "doubts": ["Some of these results are doubtful; see the notes after them."], "thickness_at_the_crystal's_density_nm": 0.78, "r²SCAN+rVV10_phase": "Of the 28 bonds that its middle has as cut, it has broken 1, and it has made 0 new. As vectors they lie 0.29 Å from the crystal's. The coordination there is 6.0. So it keeps its phase. It is only metastable, as another film that was found lies 1.45 eV a cell (242 meV per cation) lower in r²SCAN+rVV10, at the same lattice. Of the 28 bonds that that one's middle has as cut, it has broken 6, and it has made 2 new. As vectors they lie 0.68 Å from the crystal's. The coordination there is 6.1. So it has left its phase, as it was cut. Of the compound's crystals that we calculated, each turned and strained to fit, the nearest to its middle is polar orthorhombic (Pca2₁), with the atoms a root-mean-square 0.31 Å off, and the next is tetragonal (P4₂/nmc), at 0.35 Å. That is no close fit.", "energies": {"about": "The film's energy over that of its crystal, for the area of its two faces, so it's their mean.", "surface_energy_J_per_m2": {"r²SCAN+rVV10": 2.383, "r²SCAN": 2.142, "PBEsol": 2.031, "LDA": 2.295, "one-shot HSE06": 1.997, "HSE06": 1.993, "spread_as_percent_of_the_main_value": 16}, "the_compound's_usual_phase": "monoclinic (P2₁/c)", "the_film's_energy_over_that_phase's_crystal_meV_per_cation": {"r²SCAN+rVV10": 1317.1, "r²SCAN": 1183.7, "PBEsol": 1122.1, "LDA": 1268.3, "one-shot HSE06": 1103.5, "HSE06": 1101.2}}, "r²SCAN+rVV10_stress": {"about": "The film's stress beyond its crystal's, as the mean of its two faces. It's positive where a face would shrink, and x is along the cell's first axis.", "surface_stress_N_per_m": {"xx": -1.76, "yy": 1.25, "xy": -1.34}}, "levels_eV": {"the_top's_vacuum_over_the_bottom's": {"r²SCAN+rVV10": 0.37, "r²SCAN": 0.37, "PBEsol": 0.38, "LDA": 0.38, "HSE06": 0.33}, "about_the_edges": "Against the vacuum beside each face. The film's own edges are its last filled and first empty levels, wherever in the film they lie. The crystal's edges are those of the bulk, placed by the mean potential at the middle layers' cations, so they leave out surface states and confinement.", "the_film's_own_edges": {"r²SCAN+rVV10": {"top": {"ionisation_energy": 7.65, "electron_affinity": 3.59}, "bottom": {"ionisation_energy": 7.29, "electron_affinity": 3.23}, "gap": 4.07}, "one-shot HSE06": {"top": {"ionisation_energy": 8.41, "electron_affinity": 3.14}, "bottom": {"ionisation_energy": 8.05, "electron_affinity": 2.78}, "gap": 5.27}, "HSE06": {"top": {"ionisation_energy": 8.36, "electron_affinity": 3.21}, "bottom": {"ionisation_energy": 8.03, "electron_affinity": 2.87}, "gap": 5.16}}, "the_crystal's_edges": {"r²SCAN+rVV10": {"top": {"ionisation_energy": 7.87, "electron_affinity": 3.6}, "bottom": {"ionisation_energy": 7.51, "electron_affinity": 3.24}, "gap": 4.27}, "one-shot HSE06": {"top": {"ionisation_energy": 8.6, "electron_affinity": 3.16}, "bottom": {"ionisation_energy": 8.24, "electron_affinity": 2.79}, "gap": 5.45}, "HSE06": {"top": {"ionisation_energy": 8.59, "electron_affinity": 3.24}, "bottom": {"ionisation_energy": 8.26, "electron_affinity": 2.9}, "gap": 5.35}}}, "r²SCAN+rVV10_structure": {"about": "Coordinations are Hoppe's effective ones, with their weighted bond lengths. An anion's charge is Bader's, with its hydrogens'. A face's anions are those down to 1.2 Å under its outer layer of cations.", "space_group_within_0.05_A": "P1", "its_cut_leaves_two_like_faces": true, "the_crystal": {"coordination": 6.7, "bond_A": 2.134, "bader_charge_e": 2.66, "anions": ["4 O on 3 cations at 2.09 Å, -1.31 e", "4 O on 4 cations at 2.20 Å, -1.36 e"]}, "layers_of_cations_from_the_top": {"coordination": [4.6, 6.0, 5.1], "bond_A": [2.044, 2.104, 2.049], "bader_charge_e": [2.58, 2.65, 2.58]}, "spacings_between_them_A": [2.591, 2.64], "their_changes_from_the_crystal's_percent": [-0.5, 1.4], "each_face's_anions_and_any_foreign_ones_inside": {"top": ["2 O on 2 cations at 2.00 Å, -1.25 e", "1 O on 3 cations at 2.14 Å, -1.30 e", "1 O on 4 cations at 2.23 Å, -1.35 e"], "bottom": ["2 O on 2 cations at 1.97 Å, -1.23 e", "2 O on 3 cations at 2.12 Å, -1.34 e"]}, "cell_A": [[5.107, 0.0, 0.0], [0.842, 5.201, 0.0], [0.0, 0.0, 21.3]], "fractional_positions": {"O": "0.4773 0.9768 0.6723; 0.9242 0.3791 0.6689; 0.0865 0.7033 0.5957; 0.5390 0.4649 0.5715; 0.5642 0.9560 0.5534; 0.0765 0.1725 0.5433; 0.9378 0.8462 0.4656; 0.4471 0.5273 0.4498; 0.9452 0.3567 0.4248; 0.4843 0.0339 0.4188; 0.0629 0.6923 0.3410; 0.5824 0.4808 0.3277", "Hf": "0.7229 0.7008 0.6282; 0.2669 0.7860 0.5169; 0.7404 0.6989 0.3898", "Zr": "0.2561 0.2576 0.6226; 0.7239 0.2038 0.4906; 0.2880 0.3669 0.3697"}}, "notes_on_the_results": {"doubts": ["Any faces with which it leaves its phase are passed over, so its faces needn't be those that it has at other thicknesses.", "No barrier towards the lower film was calculated, so this one may only rest on a shoulder on the way there."]}, "run_times": ["a crystal's r²SCAN+rVV10 relaxation in VASP, with steps from PET-MAD, 5 runs (12 to 24 atoms): 246 to 776 s each on 16 vCPUs (AMD EPYC, Intel Xeon).", "a search of the faces with the learned potential PET-MAD, 2 runs (18 atoms): 167 to 562 s each on 16 vCPUs (AMD EPYC, Intel Xeon).", "a film's r²SCAN+rVV10 relaxation in VASP, with steps from PET-MAD, 7 runs (18 atoms): 268 to 2,111 s each on 8 vCPUs (AMD EPYC, Intel Xeon).", "relaxations with the learned potential PET-MAD, 2 runs (18 atoms): 31 to 52 s each on 8 vCPUs (AMD EPYC).", "a film's single points in VASP, in r²SCAN+rVV10, r²SCAN, PBEsol and the LDA, with Bader's charges by critic2 (18 atoms): 334 s on 8 vCPUs (AMD EPYC).", "a film's one-shot HSE06 single point in VASP, after one in r²SCAN+rVV10 (18 atoms): 125 s on 16 vCPUs (AMD EPYC).", "a film's HSE06 single point in VASP, after one in r²SCAN+rVV10 (18 atoms): 830 s on 16 vCPUs (Intel Xeon).", "a crystal's single points in VASP, in r²SCAN+rVV10, r²SCAN, PBEsol and the LDA, with Bader's charges by critic2 (12 atoms): 145 s on 8 vCPUs (Intel Xeon).", "a crystal's one-shot HSE06 single point in VASP, after one in r²SCAN+rVV10, 2 runs (12 atoms): 94 to 210 s each on 8 vCPUs (AMD EPYC, Intel Xeon).", "a crystal's HSE06 single point in VASP, after one in r²SCAN+rVV10 (12 atoms): 1,157 s on 16 vCPUs (AMD EPYC).", "a crystal's single points in VASP, in r²SCAN+rVV10, r²SCAN, PBEsol and the LDA, with Bader's charges by critic2 (12 atoms): 322 s on 16 vCPUs (AMD EPYC).", "a crystal's HSE06 single point in VASP, after one in r²SCAN+rVV10 (12 atoms): 929 s on 32 vCPUs (AMD EPYC)."]}